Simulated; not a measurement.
{"step": "HCOOH* + F* → HCOO* + HF*", "face": "W(110)", "about": "Part of a network of reactions for the thermal atomic layer deposition of W on itself. The slab was cut from the crystal at rev-vdW-DF2's lattice (a = 3.172 Å), and is 6.7 Å thick, with its lowest 50% of atoms held. In rev-vdW-DF2's tests of this slab with Cl, CO and an adatom, a finer k-mesh than the energies' moved an energy of adsorption by up to 0.04 eV (2.1%), a wider cell (where the site was the same) by 0.010 eV (0.5%), and more held layers by 0.02 eV (0.8%), where the percentages are of those energies' mean size.", "method": "Plane-wave PAW DFT in our DFT code. rev-vdW-DF2 made the structures and vibrations, from starts that learned potentials proposed, and r²SCAN+rVV10, optB88-vdW and RPBE are single points on those structures. optB88-vdW is close kin to rev-vdW-DF2, so their agreement shows little, and RPBE has no dispersion, so it binds large fragments too weakly. A star marks what is adsorbed. Each fragment is alone in its cell on a clean face, where a film that grows is crowded and rough. Energies are electronic, with no zero-point energy unless they say so. The slab is W64, with its lowest 32 atoms held, in a cell of 1.14 nm² by 25 Å, with a dipole correction. Its k-mesh is 3×3 for structures and 3×3 for energies, which are extrapolated from a Gaussian smearing of 0.2 eV. Each energy had a search for lower electronic states. rev-vdW-DF2's also tested for a magnet, and the other methods have spin only where it found one. Wavenumbers are with the slab held still, so by the reduced mass the stretch of a bond to one of its atoms is too low, by up to about half where that atom is much the lighter. Reactants and products are each at their lowest found, and apart, from runs that aren't among those timed here. Atoms count as bonded within 1.22 times the sum of their covalent radii plus 0.1 Å, and hollows of different stacking aren't told apart.", "search": "The learned potential PET-MAD began 18 scans and 40 guesses with the bonds half made, and refined the lowest, which it also tried at 24 other places. Another learned potential climbed from 32 copies of the lowest tops. DFT tried 2 of the lowest paths, and a lower one may exist. Moves between sites and conformers are taken to be faster than the step. One calculator jumped between all these structures, which is the likely cause of any warning on its trajectory's energy.", "known_errors": ["Against 15 barriers of small molecules on Ru, Rh, Ir and NiAl, derived from measurements (three are those of functionals that match molecular beams, one of them RPBE), the mean absolute error was 0.41 eV (46% of the mean size) in rev-vdW-DF2, 0.50 (55%) in r²SCAN+rVV10, 0.35 (39%) in optB88-vdW and 0.16 (18%) in RPBE. On average rev-vdW-DF2 put the 7 from the gas 0.56 eV (77%) too low, the 5 splittings on the surface 0.29 eV (31%) too low and the 3 recombinations 0.28 eV (22%) too high. In rev-vdW-DF2, 29 differences between them of over 0.2 eV (0.87 on average) were 58% off, and 86% had the right sign. So rev-vdW-DF2 missed our pass mark (0.2 eV and 25%, with differences under 50% off and 85% right in sign). RPBE met it. Trends between faces are barely tested. No measured case had a halogen, a precursor or a large ligand, or was on Mo or a silicide.", "A random 162 steps were searched again on PET-MAD alone, about three times as hard and from another seed. In rev-vdW-DF2 its top was over 0.1 eV lower (about 14% of a typical barrier) in 24, and that much higher in 11. Only 10 of the lower ones were converged saddles that lead to the products, and those were at most 0.5 eV lower.", "As a test of the program alone, VASP made r²SCAN+rVV10 single points on the same structures for 1099 steps of smaller fragments without spin. Its barriers differed from our DFT code's by a mean 0.004 eV (0.6% of their mean size), and by at most 0.03."], "outcome": "The top is a saddle that was converged on DFT's forces, with a negative curvature along its mode. DFT relaxations from its two sides gave the structures before and after it. Those could stop at 0.05 eV/Å, so either may be a shelf and no true minimum.", "top_above_the_reactants_eV": {"rev-vdW-DF2": 0.32, "r²SCAN+rVV10": 0.35, "optB88-vdW": 0.36, "RPBE": 0.39, "range": "0.07 eV, 20% of their mean size (0.04 eV without RPBE)"}, "reaction_energy_eV": {"rev-vdW-DF2": 0.52, "r²SCAN+rVV10": 0.57, "optB88-vdW": 0.58, "RPBE": 0.44, "range": "0.14 eV, 27% of their mean size (0.06 eV without RPBE)", "signs": "agree"}, "rates": {"about": "By transition-state theory, at kT/h over the highest in free energy of the top and the two sides, with no tunnelling, diffusion or count of equivalent paths. Where two fragments meet, a constant is per site, and is to be multiplied by both coverages. The adsorbate's atoms vibrate harmonically on a rigid slab, with imaginary modes and those under 50 cm⁻¹ raised to that, which understates the entropy of what is loosely bound.", "°C": [200, 300, 400], "forward": {"rev-vdW-DF2_zero_point_change_to_the_top_eV": -0.13, "rev-vdW-DF2_prefactor_over_the_top_at_300_°C_per_s": "3.2e+12", "log10_rate_constant_per_s": {"rev-vdW-DF2": [9.3, 10.3, 11.0], "r²SCAN+rVV10": [8.8, 9.8, 10.6], "optB88-vdW": [8.7, 9.8, 10.5], "RPBE": [9.7, 10.2, 10.5], "range": [1.0, 0.5, 0.5], "range_without_RPBE": [0.6, 0.5, 0.5]}}, "backward": {"rev-vdW-DF2_zero_point_change_to_the_top_eV": -0.04, "rev-vdW-DF2_prefactor_over_the_top_at_300_°C_per_s": "3.4e+11", "log10_rate_constant_per_s": {"rev-vdW-DF2": [13.0, 13.1, 13.1], "r²SCAN+rVV10": [13.0, 13.1, 13.1], "optB88-vdW": [13.0, 13.1, 13.1], "RPBE": [12.5, 12.3, 12.1], "range": [0.5, 0.8, 1.0], "range_without_RPBE": [0.0, 0.0, 0.0]}}}, "in_rev-vdW-DF2": {"apart": {"HCOOH*": "O to 2 W; C to 1 W; O to 1 W", "F*": "F to 2 W", "HF*": "F to 1 W", "HCOO*": "O to 2 W (×2); C to 2 W"}, "along_the_path": {"before": {"eV_against_the_top_on_the_structures_mesh": -0.39, "parting_O4–H5_Å": 0.99, "forming_H5–F6_Å": 2.19, "bonded": "O to 2 W; C to 1 W; O to 1 W; F to 1 W"}, "top": {"eV_against_the_top_on_the_structures_mesh": 0.0, "parting_O4–H5_Å": 1.2, "forming_H5–F6_Å": 1.19, "bonded": "O to 2 W (×2); C to 2 W; F to 1 W"}, "after": {"eV_against_the_top_on_the_structures_mesh": -0.05, "parting_O4–H5_Å": 1.49, "forming_H5–F6_Å": 1.01, "bonded": "O to 2 W (×2); C to 2 W; F to 1 W"}}, "at_the_top": {"bonds_to_the_slab_Å": {"O1–W(s)": [2.1, 2.19], "C2–W(s)": [2.25, 2.68], "O4–W(s)": [2.12, 2.36], "F6–W(s)": [2.17]}, "own_bonds_Å": {"O1–C2": 1.44, "C2–H3": 1.1, "C2–O4": 1.49, "O4–H5": 1.2, "H5–F6": 1.19}, "bader_charge_e": -1.7, "bader_charges_e": {"O1": -1.07, "C2": 0.49, "H3": 0.07, "O4": -1.12, "H5": 0.66, "F6": -0.72}, "work_function_eV": {"clean": 5.02, "with_it": 4.83}, "d_band_centre_of_the_bonded_atoms_when_clean_eV": 0.0, "largest_move_of_a_slab_atom_Å": 0.11, "wavenumbers_cm-1": "502i 116 147 188 255 360 406 463 507 542 621 776 874 1105 1147 1209 1458 2955", "structure_Å": "O1 0.00 0.00 1.66; C2 -0.37 1.37 1.88; H3 -0.13 1.67 2.91; O4 -1.86 1.30 1.74; H5 -2.73 0.62 2.22; F6 -3.71 -0.04 2.21; W(s) 1.34 -0.24 0.06; W(s) -1.44 -0.26 0.03; W(s) 0.42 2.45 0.07; W(s) -2.42 2.44 0.04; W(s) -4.21 -0.22 0.11"}}, "notes": ["In rev-vdW-DF2, r²SCAN+rVV10, optB88-vdW, RPBE the top lies below the reactants or the products, so the barrier is only the rise to the higher of those."], "notes_on_the_results": {"doubts": ["The minimum just after the top lies 0.25 eV below the products apart, so the way back from there is that much higher."]}, "run_times": ["a search for a fragment's poses with the learned potential PET-MAD (69 atoms): 514 s on 16 vCPUs (Intel Xeon).", "a search for a step's saddles with the learned potential PET-MAD (70 atoms): 1,053 s on 16 vCPUs (Intel Xeon).", "rev-vdW-DF2 search for a saddle and its ends in our DFT code, with the learned potential PET-MAD choosing the steps, 2 runs (70 atoms): 343 to 4,862 s each on 16 vCPUs (Intel Xeon).", "rev-vdW-DF2 relaxation of a slab in our DFT code (64 atoms): 78 s on 16 vCPUs (Intel Xeon).", "rev-vdW-DF2 single point on a slab in our DFT code, with a search for lower electronic states, 3 runs (64 to 70 atoms): 122 to 322 s each on 16 vCPUs (AMD EPYC, Intel Xeon).", "r²SCAN+rVV10 single point on a slab in our DFT code, with a search for lower electronic states, 2 runs (64 to 70 atoms): 151 to 401 s each on 16 vCPUs (AMD EPYC, Intel Xeon).", "optB88-vdW single point on a slab in our DFT code, with a search for lower electronic states, 2 runs (64 to 70 atoms): 45 to 176 s each on 16 vCPUs (AMD EPYC).", "RPBE single point on a slab in our DFT code, with a search for lower electronic states, 2 runs (64 to 70 atoms): 29 to 51 s each on 16 vCPUs (AMD EPYC).", "searches for saddles and their ends with a learned potential, and not DFT (70 atoms): 30 s on one shared H100.", "rev-vdW-DF2 force constants of an adsorbate by finite differences in our DFT code (70 atoms): 1,236 s on 16 vCPUs (AMD EPYC)."]}